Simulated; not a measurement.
{"formula": "TlAcI4", "space_group": "C2/m", "property": "Bader charges", "method": {"name": "r²SCAN+rVV10, with Bader's analysis of the density", "program": "our DFT code", "known_error": "In our tests on over 100 crystals, our DFT code's and VASP's mean charges of an element differed by 0.01 e in the median, and by about 0.3 e at most, in perchlorates, where our DFT code's match a calculation with all the electrons."}, "notes": ["A Bader charge is not an oxidation state: in a salt it's usually smaller, and in an alloy it also counts how the atoms share the space.", "Our own script averages the atoms' charges, and gives any maximum of the density on a bond between two like atoms of a non-metal or metalloid to those atoms.", "The values leave out spin–orbit coupling.", "The remaining notes are on the crystal's structure and ground state.", "Without spin–orbit coupling, the gap in r²SCAN+rVV10 of a halide of Tl or Pb is typically about 10% too narrow.", "With spin–orbit coupling a gap in r²SCAN+rVV10 is usually too narrow, so it needn't be nearer the real one than the gap without."], "structure": {"cell": {"a": 13.89, "b": 4.886, "c": 8.687, "beta": 102.42}, "sites": [["Tl", "2a", 0, 0, 0], ["Ac", "2d", 0, 0.5, 0.5], ["I", "4i", 0.132, 0, 0.3923], ["I", "4i", 0.3669, 0, 0.1477]], "relaxed_in": "r²SCAN+rVV10", "starting_structure": "a calculated one from the Alexandria database"}, "values": {"mean_charges_e": {"Tl": 0.6, "Ac": 2.04, "I": -0.66}, "mean_basin_volumes_Å3": {"Tl": 34.2, "Ac": 27.2, "I": 54.2}}, "ground_state": {"method": "r²SCAN+rVV10", "program": "our DFT code", "energy_above_hull_meV_per_atom": 94, "magnetic_order": "none"}, "notes_on_the_results": {"notes": ["The basins leave out 3% of the cell, where the density is under 0.001 electrons per bohr³."]}, "run_times": {"this_property": ["Our DFT code, r²SCAN+rVV10 single point with Bader charges (6 atoms, 162 k-points): 55 s on 4 vCPUs (Intel Xeon)."]}}